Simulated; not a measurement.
{"formula": "PtSe", "space_group": "P4_2/m", "property": "band gap", "method": {"name": "HSE06, without phonons or spin–orbit coupling, but for the values that name the coupling", "program": "dft", "known_error": "In our tests on nine compounds of Pd, Pt or Ir without moments, none an oxide, fluoride or chloride, HSE06 missed the measured gap by 0.3 eV on average, either way."}, "notes": ["The change that spin–orbit coupling makes to the gap is from HSE06 made self-consistent with it."], "caution": "The crystal's structure or ground state is in some doubt; see the notes after the results.", "structure": {"cell": {"a": 6.761, "c": 6.948}, "sites": [["Pt", "2c", 0, 0.5, 0], ["Pt", "2e", 0, 0, 0.25], ["Pt", "4j", 0.4707, 0.2573, 0], ["Se", "8k", 0.194, 0.3072, 0.2274]], "relaxed_in": "r²SCAN", "starting_structure": "a calculated one from the Open Quantum Materials Database"}, "values": {"band_gap_eV": 0.96, "gap_type": "indirect", "valence_top_at": "Z", "conduction_bottom_at": "Γ", "least_direct_gap_eV": 1.17, "least_direct_gap_at": "Γ", "band_gap_with_spin_orbit_eV": 0.97, "least_direct_gap_with_spin_orbit_eV": 1.01}, "ground_state": {"method": "r²SCAN", "program": "dft", "energy_above_hull_meV_per_atom": 17, "band_gap_eV": 0.31, "band_gap_with_spin_orbit_eV": 0.28, "magnetic_order": "none"}, "notes_on_the_results": {"notes": ["The coupling changes the ground state's gap, and its direct gaps on average, by so little that the bands are taken not to be inverted by it.", "The remaining notes are on the crystal's structure and ground state.", "The ground state's band edges weren't searched for again with spin–orbit coupling, so its gap with that may be too wide."]}, "run_times": {"this_property": ["HSE06 single point with band energies, 3 runs (16 atoms): from 34 s (32 k-points, bands at 2 k-points) to 71 s (54 k-points, bands at 6 k-points) on 16 vCPUs (AMD EPYC), summing to 2.4 min.", "HSE06 single point, 3 runs (16 atoms): from 42 s (3×3×3 k-mesh) to 2.1 min (54 k-points) on 16 vCPUs (AMD EPYC), summing to 3.8 min.", "HSE06+SOC single point (16 atoms, 32 k-points): 2.1 min on 32 vCPUs (AMD EPYC).", "Together these used 2.8 vCPU-hours."]}}